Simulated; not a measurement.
{"formula": "Ba4EuPd3O12", "space_group": "C2/m", "property": "Mössbauer parameters", "of": {"nucleus": "151Eu"}, "method": {"name": "r²SCAN", "program": "dft", "known_error": "In our tests its isomer shifts missed 26 measured ones by 1.3 mm/s on average, of a range of 14."}, "notes": ["The parameters are for atoms at rest. Velocities are for the γ ray of 21.54 keV. The coupling is eQVzz, for the ground level's tabulated quadrupole moment Q of +903 mb (Stone, IAEA, INDC(NDS)-0833, 2021).", "The isomer shift is against EuF₃, from the density at the nucleus by a straight line that is fitted to the measured shifts of 26 sites. It spreads the shifts of Eu(II) about half as widely again as they are measured. For Eu(III) it has held only in oxides and a fluoride. Beside Cl and Br, r²SCAN left that ion partly divalent, and its shift 4 mm/s too low. We haven't compared this nucleus's calculated couplings with measured ones.", "Spin–orbit coupling is left out, which can move the gradients at and beside Eu. In our tests it moved some heavy elements' by next to nothing, and Bi's in Bi₂Se₃ by over half.", "The gradients are those of the magnetic state, whose order, uneven filling of the orbitals or slight distortion can give a site a gradient or an asymmetry that the structure's symmetry forbids.", "In a metal, Eu that is really trivalent or of intermediate valence can come out too nearly divalent, with a shift that is several mm/s too low.", "The remaining notes are on the crystal's structure and ground state.", "r²SCAN can make the volume of a compound of divalent Eu 5% too small. It also binds trivalent Eu too weakly, by about 0.6 eV for each Eu atom beyond its usual error, in our test against measurement.", "r²SCAN can choose the wrong magnetic order in a metal."], "caution": "The crystal's structure or ground state is in some doubt; see the notes after the results.", "values": {"sites": {"Eu": {"isomer_shift_mm_per_s": 5.7, "quadrupole_coupling_mm_per_s": null}}}, "structure": {"cell": {"a": 10.235, "b": 5.849, "c": 10.776, "beta": 112.54}, "sites": [["Ba", "4i", 0.1314, 0, 0.3827], ["Ba", "4i", 0.2732, 0, 0.854], ["Eu", "2a", 0, 0, 0], ["Pd", "2d", 0, 0.5, 0.5], ["Pd", "4i", 0.4294, 0, 0.2342], ["O", "4i", 0.237, 0, 0.0964], ["O", "4i", 0.3782, 0, 0.6083], ["O", "8j", 0.0052, 0.2577, 0.8541], ["O", "8j", 0.1137, 0.275, 0.6421]], "relaxed_in": "r²SCAN", "starting_structure": "a guess, made by putting other elements into another crystal's structure, and relaxing or resizing it with learned potentials"}, "ground_state": {"method": "r²SCAN", "program": "dft", "energy_above_hull_meV_per_atom": 0, "magnetic_order": "ferromagnetic", "kind_of_order_is_decided_in_this_method": false}, "notes_on_the_results": {"notes": ["At Eu the calculation gives a quadrupole coupling eQVzz of −5.97 mm/s, from Vzz = −4.75 along c and η = 0.35, with Vzz in 10²¹ V/m².", "No quadrupole coupling is given as a value, since the f shell isn't half full, and this calculation can't be relied on for which of its orbitals are filled.", "No hyperfine field is given, since in our tests at Eu and Gd its contact part was 3 to 8 times the whole measured field.", "The remaining notes are on the crystal's structure and ground state.", "Its Eu has a moment of about 6 μB, which marks it as trivalent, or nearly so. The real trivalent ion has no moment in its ground state, since its orbital moment, which is left out here, cancels its spin. r²SCAN also puts its one empty majority-spin 4f level at or just above the Fermi level, which closes any real gap or makes it far too narrow.", "The magnetic order is undecided, since the lowest states are too close to rank with confidence.", "r²SCAN puts europium's filled 4f states too high, which often closes a gap, and then makes its magnetic order unreliable. In that functional the crystal's electrons nearly fill whole bands, so the real one may well be a semiconductor."]}, "run_times": {"this_property": ["r²SCAN single point with electric field gradients, 2 runs (20 atoms, spin-polarised): 3.1 min (288 k-points) and 6.2 min (726 k-points) on 16 vCPUs (Intel Xeon)."]}}